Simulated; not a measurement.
{"formula": "Sr3FeScO6", "space_group": "R-3c", "property": "band gap", "method": {"name": "HSE06, without phonons or spin–orbit coupling", "program": "dft", "known_error": "In our tests on 44 magnetic insulators of 3d metals, HSE06 missed the measured gap, mostly an edge of absorption, by 0.7 eV on average, and was usually too wide."}, "notes": ["Whether the gap is direct is judged in the zone of the magnetic cell, which is twice as large as the crystal's primitive cell and folds its bands.", "Excitations within a partly filled d shell can absorb light far below this gap.", "The remaining notes are on the crystal's structure and ground state.", "r²SCAN+U can choose the wrong magnetic order, or give one to a crystal that really has none."], "values": {"band_gap_eV": 3.41, "gap_type": "indirect, but nearly direct", "least_direct_gap_eV": 3.42, "sizes_of_the_largest_moments_within_atomic_spheres_μB": {"Fe": 4.0, "O": 0.11}}, "structure": {"cell": {"a": 9.741, "c": 10.996}, "sites": [["Sr", "18e", 0.3661, 0, 0.25], ["Fe", "6b", 0, 0, 0], ["Sc", "6a", 0, 0, 0.25], ["O", "36f", 0.02, 0.1714, 0.3828]], "relaxed_in": "r²SCAN+U (U = 2.5 eV on Fe)", "starting_structure": "a guess, made by putting other elements into another crystal's structure, and relaxing or resizing it with learned potentials"}, "ground_state": {"method": "r²SCAN+U", "program": "dft", "energy_above_hull_meV_per_atom": 11, "band_gap_eV": 2.39, "magnetic_order": "antiferromagnetic"}, "run_times": {"this_property": ["HSE06 single point with band energies (44 atoms, 16 k-points, bands at 3 k-points, spin-polarised): 2.2 min on 32 vCPUs (AMD EPYC)."]}}